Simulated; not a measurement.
{"reaction": "Y(hfac)3 → Y(hfac)2 + hfac", "what": "Loss of hfac from tris(hexafluoroacetylacetonato)yttrium as a radical, in the gas", "ligands": {"hfac": "hexafluoroacetylacetonato"}, "about": "Each species is calculated as one uncharged molecule in vacuum, in its lowest form found, whatever its form in a real solid, liquid or vapour. Molecules are chosen to fill series, and some have never been made.", "series": ["Loss of hfac from M(hfac)3 as a radical, in the gas", "Loss of X from YX3 as a radical, in the gas"], "method": {"program": "The DFT code, in Gaussian basis sets, with all electrons and scalar relativity (X2C).", "structures": "Shapes, conformers and spins were searched with the learned potential OrbMol-v2. The lowest few of each spin were then relaxed in PBE0-D3(BJ), which also gave the harmonic vibrations. That used x2c-TZVPPall on C and H, and the energies' basis on other atoms.", "energies": "Single points on those structures, each with a search for lower electronic states, in x2c-TZVPPall (quadruple zeta from K on) with added diffuse functions, and with no counterpoise correction. Open shells are unrestricted, and so is a singlet where that lowers it. Each species has the spin that is lowest in ωB97M-V, which is the main method. ωB97M(2) is a double hybrid. Its second-order term can fail badly for a partly filled d shell, above all in the first row.", "thermal_terms": "An ideal gas at 1 bar, of rigid rotors with PBE0-D3(BJ)'s unscaled harmonic vibrations. The entropy of modes under about 100 cm⁻¹ is damped by Grimme's formula. Only one conformer counts, so entropies and free energies of floppy molecules are rough. All the methods share these terms, and the spin–orbit shift.", "charges_and_bond_orders": "Intrinsic charges and spin populations come from the DFT code's own form of intrinsic atomic orbitals, and bond orders are Wiberg–Mayer indices in similar orbitals.", "spin_orbit_coupling": "Its shift is that of self-consistent two-component PBE0, in a triple-zeta basis with spin–orbit core potentials on heavy atoms. A light degenerate radical has its first-order lowering instead, and a free F, Cl or Br atom has its hydride's shift plus that lowering (an atom's from the DFT code's built-in PBE atom)."}, "check_against_measurements": "This reaction counts as unchecked, as the check had too few cases like it. On 30 measured transition metals' bond enthalpies (nearly all to F, Cl or methyl, and none of them to Zr or Hf), ωB97M-V is off by a mean of 18 kJ/mol (4.8%), and passes the marks that were set beforehand.", "check_of_the_search": "Of 139 random reactions that were searched again, with 2.5 times the effort and other random starts, 0 of 263 species and 2 of 32 saddles came out over 4 kJ/mol lower. The largest fall in a barrier was 41 kJ/mol (13%). The reaction enthalpies moved by a mean of 0.1 kJ/mol (0.04%). That leaves out 1 whose repeat hadn't ended.", "products_less_reactants": {"enthalpy_at_298_K_kJ_per_mol": {"ωB97M-V": 491.9, "PBE0-D3(BJ)": 458.5, "r²SCAN-D4": 448.6, "ωB97M(2)": 498.0}, "agreement": "The 4 values agree on its sign. They span 49 kJ/mol, or 10% of ωB97M-V's.", "its_parts_kJ_per_mol": {"ωB97M-V electronic energy": 508.6, "spin–orbit shift": -0.1, "PBE0-D3(BJ) zero-point energy": -15.2, "heating to 298 K": -1.4}, "PBE0-D3(BJ)_entropy_at_298_K_J_per_mol_K": 207, "ωB97M-V_Gibbs_energy_at_1_bar_kJ_per_mol": {"298 K": 430, "500 K": 384, "700 K": 338}, "D3(BJ)_dispersion's_part_of_PBE0's_value_kJ_per_mol": 17.6}, "the_broken_bond_in_PBE0-D3(BJ)": {"ligand": "hfac", "binds": "by 2 of its 2 possible donor atoms", "distances_Å": {"Y–O": [2.247, 2.247]}, "sum_of_those_bonds'_orders": 0.84, "ligand's_intrinsic_charge_e": -0.5, "ligand's_Bader_charge_e": -0.79, "electronic_energy_to_part_the_unrelaxed_fragments_kJ_per_mol": 603, "their_relaxation_afterwards_kJ_per_mol": {"the rest": -97, "the ligand": -31}}, "ceilings_on_the_rate": {"method": "A rough ceiling, as no path was searched: the equilibrium constant, times the rate at which the two products would rejoin if every collision of hard spheres 5 Å across did so, and at most kT/h. A barrier to rejoining, a change of spin or the need to line up makes the real rate lower, perhaps by powers of ten. It's the forward rate alone, in the high-pressure limit, so a small molecule at a reactor's pressure can be far slower, and a surface far faster. The rates aren't checked against measurements, and an error of 10 kJ/mol changes one 8-fold at 300 °C. The methods share their entropies, whose error can be tenfold too, and isn't in the spread.", "200 °C": {"log10_of_the_rate_per_s": {"ωB97M-V": -33.6, "PBE0-D3(BJ)": -29.9, "r²SCAN-D4": -28.8, "ωB97M(2)": -34.3}, "spread_across_methods_in_powers_of_ten": 5.4, "in_ωB97M-V": {"set_by": "the products' parting", "ΔH_kJ_per_mol": 491, "log10_of_the_prefactor_of_exp(−ΔH/RT)_per_s": 20.6}}, "300 °C": {"log10_of_the_rate_per_s": {"ωB97M-V": -24.0, "PBE0-D3(BJ)": -21.0, "r²SCAN-D4": -20.1, "ωB97M(2)": -24.6}, "spread_across_methods_in_powers_of_ten": 4.5, "in_ωB97M-V": {"set_by": "the products' parting", "ΔH_kJ_per_mol": 490, "log10_of_the_prefactor_of_exp(−ΔH/RT)_per_s": 20.6}}, "400 °C": {"log10_of_the_rate_per_s": {"ωB97M-V": -17.3, "PBE0-D3(BJ)": -14.7, "r²SCAN-D4": -13.9, "ωB97M(2)": -17.8}, "spread_across_methods_in_powers_of_ten": 3.8, "in_ωB97M-V": {"set_by": "the products' parting", "ΔH_kJ_per_mol": 489, "log10_of_the_prefactor_of_exp(−ΔH/RT)_per_s": 20.7}}}, "species": [{"species": "Y(hfac)3", "name": "tris(hexafluoroacetylacetonato)yttrium", "formula": "C15H3F18O6Y", "spin": "singlet", "starts_relaxed": {"by the learned potential": 32, "by DFT, until clearly higher": 3}, "in_PBE0-D3(BJ)": {"bonds_to_the_centre": [{"ligand": "hfac", "count": 3, "binds": "by 2 of its 2 possible donor atoms", "distances_Å": {"Y–O": [2.247, 2.247]}, "sum_of_those_bonds'_orders": 0.84, "ligand's_intrinsic_charge_e": -0.5}], "angles_degrees": {"O–Y–O": [75, 93, 94, 99, 100, 163]}, "centre's_charge_e": {"intrinsic": 1.49, "Bader": 2.36}, "dipole_moment_D": 0.0, "highest_filled_level_eV": -8.32, "orbital_gap_eV": 4.93, "zero_point_energy_kJ_per_mol": 527.9, "entropy_at_298_K_J_per_mol_K": 978, "strongest_harmonic_infrared_bands_[cm⁻¹,km/mol]": [[1204, 1285], [1244, 1663], [1279, 1460], [1532, 666], [1701, 1811]], "atoms_Å": "Y 0.000 0.000 0.000; F -3.052 3.088 -2.277; C -3.094 1.870 -2.812; F -3.284 1.999 -4.124; F -4.144 1.226 -2.304; C -1.803 1.106 -2.475; O -1.600 0.965 -1.247; C -0.999 0.649 -3.514; C 0.174 -0.053 -3.251; C 1.035 -0.537 -4.430; F 2.256 -0.011 -4.341; F 0.523 -0.194 -5.611; F 1.147 -1.862 -4.395; O 0.637 -0.352 -2.126; H -1.287 0.839 -4.534; F -3.214 -1.006 4.522; C -2.492 -0.117 3.842; F -3.279 0.911 3.538; F -1.518 0.322 4.638; C -1.885 -0.709 2.559; O -1.194 0.103 1.901; C -2.138 -2.040 2.244; C -1.605 -2.614 1.093; C -1.920 -4.086 0.778; F -0.790 -4.784 0.699; F -2.548 -4.170 -0.394; F -2.694 -4.652 1.703; O -0.873 -2.056 0.243; H -2.755 -2.634 2.897; F 5.196 -0.199 2.178; C 4.138 -0.887 1.751; F 4.536 -1.696 0.773; F 3.696 -1.635 2.761; C 3.007 0.025 1.248; O 1.995 -0.594 0.845; C 3.186 1.405 1.281; C 2.184 2.264 0.840; C 2.427 3.782 0.888; F 3.630 4.091 1.368; F 1.511 4.363 1.658; F 2.328 4.291 -0.339; O 1.061 1.942 0.388; H 4.111 1.813 1.651"}}, {"species": "Y(hfac)2", "name": "bis(hexafluoroacetylacetonato)yttrium", "formula": "C10H2F12O4Y", "spin": "doublet", "⟨S²⟩_in_ωB97M-V": 0.776, "starts_relaxed": {"by the learned potential": 32, "by DFT, until clearly higher": 3}, "in_PBE0-D3(BJ)": {"bonds_to_the_centre": [{"ligand": "hfac", "count": 1, "binds": "by 2 of its 2 possible donor atoms", "distances_Å": {"Y–O": [2.081, 2.081]}, "sum_of_those_bonds'_orders": 1.44, "ligand's_intrinsic_charge_e": -0.92}, {"ligand": "hfac", "count": 1, "binds": "by 2 of its 2 possible donor atoms", "distances_Å": {"Y–O": [2.205, 2.206]}, "sum_of_those_bonds'_orders": 0.95, "ligand's_intrinsic_charge_e": -0.58}], "angles_degrees": {"O–Y–O": [79, 86, 124]}, "centre's_charge_e": {"intrinsic": 1.5, "Bader": 2.25}, "centre's_intrinsic_spin_population": 0.18, "dipole_moment_D": 4.08, "highest_filled_level_eV": -5.28, "orbital_gap_eV": 1.36, "zero_point_energy_kJ_per_mol": 345.6, "entropy_at_298_K_J_per_mol_K": 724, "strongest_harmonic_infrared_bands_[cm⁻¹,km/mol]": [[911, 1113], [1156, 447], [1196, 893], [1206, 499], [1279, 5862]], "atoms_Å": "Y 0.000 0.000 0.000; F 1.220 -4.001 3.484; C 0.269 -3.436 2.736; F -0.743 -3.103 3.552; F -0.201 -4.376 1.902; C 0.768 -2.236 1.974; O -0.156 -1.668 1.234; C 2.086 -1.817 2.085; C 2.632 -0.727 1.424; C 4.080 -0.354 1.610; F 4.718 -1.173 2.450; F 4.739 -0.380 0.442; F 4.199 0.892 2.093; O 1.992 0.069 0.601; H 2.735 -2.383 2.734; F -2.481 1.308 -4.816; C -1.636 0.487 -4.197; F -2.094 -0.757 -4.329; F -0.457 0.563 -4.813; C -1.470 0.826 -2.711; O -0.670 0.060 -2.101; C -2.178 1.898 -2.176; C -2.083 2.269 -0.838; C -2.901 3.464 -0.334; F -3.721 3.071 0.641; F -2.086 4.395 0.159; F -3.635 4.022 -1.294; O -1.376 1.722 0.057; H -2.827 2.463 -2.824"}}, {"species": "hfac", "name": "the neutral radical of the hexafluoroacetylacetonato ligand", "formula": "C5HF6O2", "smiles": "[O]C(=CC(=O)C(F)(F)F)C(F)(F)F", "spin": "doublet", "⟨S²⟩_in_ωB97M-V": 0.775}], "run_times": ["search over shapes, conformers and spins, with the learned potential OrbMol-v2, 3 runs (14 to 43 atoms): 67 to 379 s each on 4 vCPUs (AMD EPYC, Intel Xeon).", "PBE0-D3(BJ) relaxations and vibrations, in the DFT code (43 atoms): 579 s on 32 vCPUs (AMD EPYC).", "single points in four functionals, with PBE0's charges and bond orders, in the DFT code (43 atoms): 414 s on 32 vCPUs (AMD EPYC).", "PBE0-D3(BJ) relaxations and vibrations, in the DFT code (29 atoms): 9,479 s on 16 vCPUs (AMD EPYC).", "single points in four functionals, with PBE0's charges and bond orders, in the DFT code (29 atoms): 538 s on 16 vCPUs (AMD EPYC).", "PBE0-D3(BJ) relaxations and vibrations, in the DFT code (14 atoms): 222 s on 8 vCPUs (AMD EPYC).", "single points in four functionals, with PBE0's charges and bond orders, in the DFT code (14 atoms): 73 s on 8 vCPUs (AMD EPYC).", "PBE0 single points without and with spin–orbit coupling, in the DFT code (43 atoms): 27 s on 32 vCPUs (AMD EPYC).", "PBE0 single points without and with spin–orbit coupling, in the DFT code (29 atoms): 437 s on 16 vCPUs (AMD EPYC).", "PBE0 single points without and with spin–orbit coupling, in the DFT code (14 atoms): 154 s on 8 vCPUs (AMD EPYC).", "PBE0-D3(BJ) single points of the two unrelaxed fragments, in the DFT code (29 atoms): 84 s on 16 vCPUs (AMD EPYC)."]}